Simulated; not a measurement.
{"formula": "K4MnMo3O12", "space_group": "P-1", "property": "orbital make-up of the electronic states", "method": {"name": "r²SCAN+U (U = 1.7 eV on Mn and 2.7 eV on Mo), with Löwdin's projections of the states", "program": "our DFT code", "known_error": "In our tests on eleven compounds of Cr to Ni, VASP's U, which acts on other orbitals than our DFT code's, gave the d states 1 to 9 points more of the valence edge, in one made the lowest empty state another band's, and moved the d states' centre up by up to 0.4 eV and the anion's p down by up to 0.6 in the five where those were compared, while another choice of orbitals often changes a share by 10 to 60% of itself."}, "notes": ["Our DFT code projects the states on free atoms' orbitals, made orthogonal by Löwdin's method, and our own script averages over energy, so counts and shares are approximate.", "A shell's centre is the mean energy of the middle 80% of its filled states, over all its element's atoms, and its marks are the means around their 10% and 90% points. Its count includes its share of the bonds, so a formally empty shell has one too.", "What a shell has below the lowest energy that is counted, as in the 2s bands of N, O and F, is left out, so its count can be short.", "Energies are from the valence-band top, and states are counted down to −12 eV, or −17 for K 3p. A shell may have gaps between its marks, so its centre is a mean and needn't be a level. Weight in a distant band can pull a mark far out, and the centre too.", "The U lowers the filled states of the shell that it acts on and raises the empty ones, so these figures depend on its size.", "The shares of the highest filled and the lowest empty state are means over any states that are degenerate with them. Those within 0.3 eV can differ, since a flatter band nearby can outweigh that state.", "The rest of the states lies in shells that aren't named, such as most elements' outer s, or in no orbital, as between the atoms. Most metals' empty p shells aren't projected on, so their neighbours' counts and shares take in part of that weight.", "The remaining notes are on the crystal's structure and ground state.", "In our tests on oxides of divalent Mn or Ni, the gap in r²SCAN with a U was mostly too narrow, by up to 1.8 eV.", "r²SCAN+U can choose the wrong magnetic order, or give one to a crystal that really has none."], "values": {"filled_shells": {"K 3p": {"electrons_per_atom": 6.0, "centre_eV": -12.47, "lower_mark_eV": -12.9, "upper_mark_eV": -12.0}, "Mn 3d": {"electrons_per_atom": 5.1, "centre_eV": -2.27, "lower_mark_eV": -4.9, "upper_mark_eV": -0.3}, "Mo 4d": {"electrons_per_atom": 3.4, "centre_eV": -4.85, "lower_mark_eV": -5.5, "upper_mark_eV": -4.1}, "O 2p": {"electrons_per_atom": 4.9, "centre_eV": -3.21, "lower_mark_eV": -5.2, "upper_mark_eV": -1.9}}, "shares_within_0.3_eV_of_the_valence_band_top_percent": {"Mn 3d": 53, "O 2p": 35, "Mo 4d": 6, "the rest": 6}, "shares_within_0.3_eV_of_the_conduction_band_bottom_percent": {"Mo 4d": 55, "O 2p": 34, "Mn 3d": 2, "the rest": 9}, "shares_of_the_highest_filled_state_percent": {"Mn 3d": 53, "O 2p": 35, "Mo 4d": 6, "the rest": 6}, "shares_of_the_lowest_empty_state_percent": {"Mo 4d": 54, "O 2p": 30, "Mn 3d": 4, "the rest": 11}}, "structure": {"cell": {"a": 7.748, "b": 9.913, "c": 10.065, "alpha": 92.92, "beta": 106.54, "gamma": 105.44}, "sites": [["K", "1a", 0, 0, 0], ["K", "1d", 0.5, 0, 0], ["K", "2i", 0.1445, 0.5663, 0.8838], ["K", "2i", 0.2474, 0.5261, 0.4732], ["K", "2i", 0.2761, 0.2371, 0.7766], ["Mn", "2i", 0.3476, 0.1214, 0.4504], ["Mo", "2i", 0.1189, 0.8487, 0.6112], ["Mo", "2i", 0.2571, 0.8084, 0.2479], ["Mo", "2i", 0.3804, 0.3608, 0.1869], ["O", "2i", 0.0531, 0.6912, 0.2658], ["O", "2i", 0.1074, 0.1482, 0.4967], ["O", "2i", 0.104, 0.6713, 0.6311], ["O", "2i", 0.1757, 0.9461, 0.7767], ["O", "2i", 0.201, 0.4413, 0.1327], ["O", "2i", 0.2483, 0.9867, 0.2651], ["O", "2i", 0.2643, 0.7824, 0.0767], ["O", "2i", 0.3031, 0.9175, 0.5361], ["O", "2i", 0.3436, 0.2175, 0.0593], ["O", "2i", 0.387, 0.3084, 0.3568], ["O", "2i", 0.4032, 0.5117, 0.7904], ["O", "2i", 0.4623, 0.7739, 0.3599]], "relaxed_in": "r²SCAN+U (U = 1.7 eV on Mn and 2.7 eV on Mo)", "starting_structure": "a calculated one from the Materials Project"}, "ground_state": {"method": "r²SCAN+U", "program": "our DFT code", "energy_above_hull_meV_per_atom": 0, "magnetic_order": "antiferromagnetic"}, "notes_on_the_results": {"notes": ["The highest energy at which K 3p holds most of the states is −11.87 eV, and the next band begins 5.75 eV above that."]}, "run_times": {"this_property": ["Our DFT code, r²SCAN+U single point with density of states (40 atoms, 36 k-points, 288-point k-mesh for the density of states, spin-polarised): 10 min on 16 vCPUs (AMD EPYC)."]}}